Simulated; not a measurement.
{"fragment": "Pt(MeCp)(CH3)", "formula": "PtC7H10", "abbreviations": {"MeCp": "methylcyclopentadienyl, C6H7"}, "face": "Pt(111)", "about": "Part of a network of reactions for the thermal atomic layer deposition of Pt on itself. The slab was cut from the crystal at rev-vdW-DF2's lattice (a = 3.954 Å), and is 6.8 Å thick, with its lowest 50% of atoms held. In rev-vdW-DF2's tests of this slab with Cl, CO and an adatom, a finer k-mesh than the energies' moved an energy of adsorption by up to 0.02 eV (1.5%), a wider cell (where the site was the same) by 0.03 eV (1.7%), and more held layers by 0.04 eV (2.7%), where the percentages are of those energies' mean size.", "method": "Plane-wave PAW DFT. rev-vdW-DF2 made the structures and vibrations, from starts that learned potentials proposed, and r²SCAN+rVV10, optB88-vdW and RPBE are single points on those structures. optB88-vdW is close kin to rev-vdW-DF2, so their agreement shows little, and RPBE has no dispersion, so it binds large fragments too weakly. A star marks what is adsorbed. Each fragment is alone in its cell on a clean face, where a film that grows is crowded and rough. Energies are electronic, with no zero-point energy unless they say so. The slab is Pt76, with its lowest 38 atoms held, in a cell of 1.29 nm² by 25 Å, with a dipole correction. Its k-mesh is 2×2 shifted for structures and 3×3 shifted for energies, which are extrapolated from a Gaussian smearing of 0.2 eV. Each energy had a search for lower electronic states. rev-vdW-DF2's also tested for a magnet, and the other methods have spin only where it found one. Free molecules and solids were relaxed in rev-vdW-DF2 too, in cells and meshes of their own, and each method has one cutoff for them and the slab. Atoms count as bonded within 1.22 times the sum of their covalent radii plus 0.1 Å, and hollows of different stacking aren't told apart. Wavenumbers are with the slab held still, so by the reduced mass the stretch of a bond to one of its atoms is too low, by up to about half where that atom is much the lighter.", "search": "The learned potential PET-MAD relaxed 112 starts, which were made by docking it at random sites. It then tried 96 changes to the lowest. Another learned potential relaxed 144 more starts. DFT relaxed 5 of the proposed structures.", "known_errors": ["Against 9 binding energies of H, O and small molecules on Ru, Rh and Ir, derived from measurements, the mean absolute error was 0.33 eV (29% of the mean size) in rev-vdW-DF2, 0.49 (43%) in r²SCAN+rVV10, 0.33 (29%) in optB88-vdW and 0.29 (25%) in RPBE. In rev-vdW-DF2, all of them were too strong. RPBE's error is mostly that of NH₃ and two alkanes, which it binds too weakly or not at all. In rev-vdW-DF2, 7 differences between them of over 0.2 eV (0.61 on average) were 25% off, and 100% had the right sign. So rev-vdW-DF2 missed our pass mark (0.2 eV and 25%, with differences under 50% off and 85% right in sign). Trends between faces are barely tested. No measured case had a halogen, a precursor or a large ligand, or was on Mo or a compound.", "In all 26 whole reactions that were checked against tabulated enthalpies (of metal halides, carbonyls and RuO₄), all four methods put the way from the gaseous precursor to the film too far uphill, by a mean 1.6 to 1.9 eV a molecule (47% to 57% of the mean size). Their spread doesn't show this error, and how it's shared among the steps is unknown.", "A random 75 early fragments were searched again, about three times as hard and from another seed. In rev-vdW-DF2 that found a state over 0.1 eV lower (3% of a mean formation energy) in 6 of them, by at most 0.8 eV. The larger ones among them had had about 50 to 65 starts on PET-MAD, where later ones have 112."], "first_starts_that_became_something_else_on_PET-MAD": {"Pt(MeCp)* + CH3*": 4, "Pt(cyclo[C(CH3)CHCCHCH])(CH3)* + H*": 1, "PtH(cyclo[C(CH3)CHCCHCH])(CH3)*": 1}, "formation_energy_eV": {"reaction": "Pt(solid) + 7 CH4(g) → Pt(MeCp)(CH3)* + 9 H2(g)", "rev-vdW-DF2": 5.59, "r²SCAN+rVV10": 5.96, "optB88-vdW": 5.63, "RPBE": 8.17, "range": "2.58 eV, 41% of their mean size (0.37 eV without RPBE)", "signs": "agree"}, "in_rev-vdW-DF2": {"bonded": "Pt to 3 Pt; C to 1 Pt (×4)", "bonds_to_the_slab_Å": {"Pt1–Pt(s)": [2.52, 2.64, 2.94], "C10–Pt(s)": [2.27], "C11–Pt(s)": [2.21], "C13–Pt(s)": [2.1], "C15–Pt(s)": [2.13]}, "own_bonds_Å": {"Pt1–C2": 2.04, "C6–C10": 1.5, "C10–C11": 1.43, "C11–C13": 1.48, "C13–C15": 1.51, "Pt1–C17": 2.04, "C10–C17": 1.51, "C15–C17": 1.51}, "bader_charge_e": 0.23, "bader_charges_e": {"Pt1": 0.19, "C2": -0.12, "C6": 0.03, "C10": -0.03, "C11": -0.06, "C13": -0.04, "C15": -0.04, "C17": -0.03}, "work_function_eV": {"clean": 5.95, "with_it": 4.73}, "d_band_centre_of_the_bonded_atoms_when_clean_eV": -2.18, "largest_move_of_a_slab_atom_Å": 0.27, "wavenumbers_cm-1": "51 67 83 96 121 130 134 155 193 227 248 321 361 425 435 535 577 617 644 712 738 755 840 857 889 909 914 958 975 989 999 1012 1123 1171 1186 1208 1225 1272 1354 1368 1371 1395 1414 1432 2875 2904 2913 2978 2982 2996 3016 3025 3033 3047", "poses_and_their_eV_above_it_on_the_structures_mesh": [["Pt to 3 Pt; C to 1 Pt (×4)", 0.0], ["Pt to 3 Pt; C to 1 Pt (×4)", 0.04], ["Pt to 3 Pt; C to 1 Pt (×4)", 0.06]], "structure_Å": "Pt1 0.00 0.00 2.02; C2 -1.21 0.28 3.64; H3 -0.89 -0.48 4.37; H4 -1.10 1.29 4.06; H5 -2.25 0.11 3.33; C6 0.64 3.52 3.12; H7 0.68 3.39 4.22; H8 -0.40 3.33 2.80; H9 0.88 4.56 2.88; C10 1.60 2.57 2.48; C11 2.97 2.90 2.19; H12 3.40 3.87 2.42; C13 3.80 1.68 2.06; H14 4.72 1.63 2.66; C15 2.83 0.53 2.19; H16 3.22 -0.39 2.64; C17 1.56 1.09 2.78; H18 1.50 0.95 3.88; Pt(s) 0.02 -1.68 -0.02; Pt(s) -0.40 1.34 -0.08; Pt(s) 2.30 0.03 0.19; Pt(s) 1.90 2.96 0.26; Pt(s) 4.51 1.74 0.09"}, "notes_on_the_results": {"doubts": ["It has a ring that lies on the slab, and holds its Pt by only one carbon, so it's well on the way to splitting."]}, "run_times": ["a search for a fragment's poses with the learned potential PET-MAD (94 atoms): 1,266 s on 16 vCPUs (Intel Xeon).", "relaxations with a learned potential, and not DFT (94 atoms): 33 s on one shared H100.", "rev-vdW-DF2 relaxation of a slab, 6 runs (76 to 94 atoms): 85 to 924 s each on 16 vCPUs (AMD EPYC, Intel Xeon).", "rev-vdW-DF2 single point on a slab, with a search for lower electronic states, 3 runs (76 to 94 atoms): 26 to 519 s each on 16 vCPUs (AMD EPYC).", "r²SCAN+rVV10 single point on a slab, with a search for lower electronic states, 2 runs (76 to 94 atoms): 201 to 284 s each on 16 vCPUs (AMD EPYC).", "optB88-vdW single point on a slab, with a search for lower electronic states, 2 runs (76 to 94 atoms): 106 to 139 s each on 16 vCPUs (AMD EPYC, Intel Xeon).", "RPBE single point on a slab, with a search for lower electronic states, 2 runs (76 to 94 atoms): 74 to 88 s each on 16 vCPUs (AMD EPYC, Intel Xeon).", "rev-vdW-DF2 force constants of an adsorbate by finite differences in the DFT code, 3 runs (94 atoms): 2,707 to 3,439 s each on 16 vCPUs (Intel Xeon)."]}